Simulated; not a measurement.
{"formula": "Ta2V4W5", "space_group": "P-1", "property": "plasma frequency and Fermi velocity", "method": {"name": "r²SCAN", "program": "The DFT code and BoltzTraP2 26.3.1", "known_error": "In our tests on 28 metals, its plasma frequencies missed the measured ones by 13% in the median and were mostly too high, most of all in the magnets Fe and FeSn, at 1.7 and 2.6 times the measured."}, "notes": ["The sums over the Fermi surface are at 300 K, without spin–orbit coupling. The plasma frequency is Drude's, unscreened. All electrons are taken to have one mean free path λ, which isn't calculated. Correlations that make electrons heavier are left out."], "caution": "Some of these results are doubtful; see the notes after them.", "values": {"plasma_frequency_eV": 5.37, "rms_fermi_velocity_1e5_m_per_s": 4.34, "resistivity_times_mean_free_path_1e-16_ohm_m2": 8.44, "lowest_plasma_frequency_eV": 5.06, "highest_plasma_frequency_eV": 5.61, "resistivity_times_mean_free_path_along_best_axis_1e-16_ohm_m2": 7.48, "resistivity_times_mean_free_path_along_worst_axis_1e-16_ohm_m2": 9.34}, "structure": {"cell": {"a": 2.756, "b": 6.699, "c": 9.275, "alpha": 91.81, "beta": 95.61, "gamma": 97.9}, "sites": [["Ta", "2i", 0.0916, 0.806, 0.4547], ["V", "2i", 0.1856, 0.6349, 0.9112], ["V", "2i", 0.284, 0.4521, 0.3539], ["W", "1a", 0, 0, 0], ["W", "2i", 0.3711, 0.2826, 0.8237], ["W", "2i", 0.4559, 0.0961, 0.2673]], "relaxed_in": "r²SCAN", "starting_structure": "a calculated one from the Alexandria database"}, "ground_state": {"method": "r²SCAN", "program": "dft", "energy_above_hull_meV_per_atom": 93, "magnetic_order": "none"}, "notes_on_the_results": {"notes": ["The plasma frequency is 5.61 eV at 30° from [1−10], 5.41 at 19° from [110] and 5.06 at 6° from c, with a root mean square of 5.37. On their own k-mesh, these sums have 0.90 states per eV and atom at the Fermi level.", "The resistivity times λ is 7.48 × 10⁻¹⁶ Ω m² at 13° from a, 8.72 at 13° from the normal to the ac plane and 9.34 at 9° from c, with a harmonic mean of 8.44.", "A check of the slopes at some points suggests that the interpolation makes the plasma frequency about 5% too low."]}, "run_times": {"this_property": ["r²SCAN single point with band energies, 24 runs (11 atoms, 280 k-points): from 18 s (bands at 254 k-points) to 40 s (bands at 1,237 k-points) on 16 vCPUs (AMD EPYC), summing to 13 min.", "BoltzTraP2, band interpolation and Boltzmann transport, 3 runs (11 atoms, 10 bands): from 6 s (254 irreducible k-points) to 19 s (1,783 irreducible k-points) on 4 vCPUs (AMD EPYC), summing to 33 s.", "BoltzTraP2, band interpolation and Boltzmann transport, 2 runs (11 atoms, 10 bands): 67 s (4,936 irreducible k-points) and 11 min (14,842 irreducible k-points) on 32 vCPUs.", "Together these used 9.9 vCPU-hours."]}}